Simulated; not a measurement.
{"formula": "CaPd3O6", "space_group": "Cmmm", "property": "band gap", "method": {"name": "HSE06, without phonons or spin–orbit coupling, but for the values that name the coupling", "program": "dft", "known_error": "We have no test on such crystals, and in our tests on nine compounds of Pd, Pt or Ir without moments, none an oxide, fluoride or chloride, HSE06 missed the measured gap by 0.3 eV on average, either way."}, "notes": ["The change that spin–orbit coupling makes to the gap is from HSE06 made self-consistent with it.", "Coordinates of k are in the reciprocal axes of the conventional cell."], "values": {"band_gap_eV": 1.2, "gap_type": "indirect", "valence_top_at": "zone-boundary point k = (0, 0, 0.5)", "conduction_bottom_at": "zone-boundary point k = (0, 1, 0.5)", "least_direct_gap_eV": 1.23, "least_direct_gap_at": "zone-boundary point k = (0, 1, 0.5)", "band_gap_with_spin_orbit_eV": 1.17, "least_direct_gap_with_spin_orbit_eV": 1.22}, "structure": {"cell": {"a": 7.213, "b": 10.159, "c": 3.174}, "sites": [["Ca", "2a", 0, 0, 0], ["Pd", "2b", 0.5, 0, 0], ["Pd", "4f", 0.25, 0.25, 0.5], ["O", "4j", 0, 0.1653, 0.5], ["O", "8p", 0.2052, 0.3711, 0]], "relaxed_in": "r²SCAN", "starting_structure": "a calculated one from the Open Quantum Materials Database"}, "ground_state": {"method": "r²SCAN", "program": "dft", "energy_above_hull_meV_per_atom": 0, "band_gap_eV": 0.28, "magnetic_order": "none"}, "run_times": {"this_property": ["HSE06 single point with band energies (10 atoms, 150 k-points, bands at 6 k-points): 19 s on 16 vCPUs (AMD EPYC).", "r²SCAN+SOC single point with band energies (10 atoms, 112 k-points, with a search for the band edges over many further k-points): 16 s on 16 vCPUs (AMD EPYC).", "HSE06+SOC single point with band energies (10 atoms, 150 k-points, bands at 3 k-points): 2.7 min on 16 vCPUs (AMD EPYC).", "Together these used 53 vCPU-minutes."]}}